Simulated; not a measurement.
{"formula": "LaCu8Al4", "space_group": "I4/mmm", "property": "electric field gradients and quadrupole couplings", "method": {"name": "r²SCAN", "program": "dft", "known_error": "In our tests on 74 crystals, 83 quadrupole couplings of various elements lay typically 10% from the measured ones, and within 25% four times in five, though small ones can be far off."}, "notes": ["The gradients are for atoms at rest. Vzz is the tensor's principal value of largest size. A coupling is the size of eQVzz/h, for the isotope's tabulated quadrupole moment Q (Stone, IAEA, INDC(NDS)-0833, 2021). A site's number counts its element's sites in the structure's order."], "caution": "Some of these results are doubtful; see the notes after them.", "structure": {"cell": {"a": 8.641, "c": 5.05}, "sites": [["La", "2a", 0, 0, 0], ["Cu", "8i", 0.3545, 0, 0], ["Cu", "8j", 0.2703, 0.5, 0], ["Al", "8f", 0.25, 0.25, 0.25]], "relaxed_in": "r²SCAN", "starting_structure": "a guess, made by putting other elements into a known structure and scaling its cell"}, "values": {"sites": {"La": {"Vzz_1e21_V_per_m2": 5.27, "asymmetry": 0.0, "isotope": "139La", "quadrupole_coupling_size_MHz": 26.2, "highest_NQR_line_MHz": 5.62}, "Cu1": {"Vzz_1e21_V_per_m2": 0.96, "asymmetry": 0.25, "Vzz_axis": "along c", "isotope": "63Cu", "quadrupole_coupling_size_MHz": 5.09, "highest_NQR_line_MHz": 2.57}, "Cu2": {"Vzz_1e21_V_per_m2": 0.85, "asymmetry": 0.31, "Vzz_axis": "along c", "isotope": "63Cu", "quadrupole_coupling_size_MHz": 4.53, "highest_NQR_line_MHz": 2.3}, "Al": {"Vzz_1e21_V_per_m2": 0.83, "asymmetry": 0.79, "isotope": "27Al", "quadrupole_coupling_size_MHz": 2.93, "highest_NQR_line_MHz": 0.804}}}, "ground_state": {"method": "r²SCAN", "program": "dft", "energy_above_hull_meV_per_atom": 124, "magnetic_order": "none"}, "notes_on_the_results": {"notes": ["At Cu2, a coarser mesh of k-points changes the gradient by 11%.", "By Löwdin's projections, Cu1's d orbitals hold 9.75 electrons, and dxy + dx²−y² − (dxz + dyz)/2 − dz² is 0.00, with z along the axis of Vzz; Cu2's d orbitals hold 9.73 electrons, and dxy + dx²−y² − (dxz + dyz)/2 − dz² is +0.01, with z along the axis of Vzz. These counts move charge from anions to cations, so they compare only between sites with like neighbours, and to about 0.03 electron. A positive imbalance makes Vzz more positive, but uneven p orbitals, which aren't counted, often outweigh it.", "At La and Al, a coarser mesh of k-points may change the gradient by up to a quarter, or by 0.04 × 10²¹ V/m² where it is small."]}, "run_times": {"this_property": ["r²SCAN single point with electric field gradients (13 atoms, 1,215 k-points): 14 s on 16 vCPUs (AMD EPYC).", "r²SCAN single point with electric field gradients (13 atoms, 500 k-points): 33 s on 4 vCPUs (Intel Xeon).", "r²SCAN single point (13 atoms, 500 k-points): 42 s on 4 vCPUs (Intel Xeon).", "Together these used 8.7 vCPU-minutes."]}}